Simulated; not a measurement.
{"series": "Selective deposition: a molecule's loss from a layer of BuSH [butanethiol] on amorphous WO₃ with 4.1 OH per nm² (a model of tungsten's native oxide), by each co-reactant", "what_changes": "the co-reactant", "about": "These values are gathered from the members' own records, and the series may have further members that aren't given here. A pair of members is compared in the methods that have both. The methods disagree on it if two put it in opposite orders, each by more than any stated margin, and it's otherwise too close to tell if one is within that margin. Signs are counted likewise. A percentage is null where the mean size is within the margin. Agreement between methods doesn't show that they're right.", "quantities": [{"quantity": "the energy of the fastest reaction's top, from the reactants, in eV", "methods_and_checks": ["Each member is the first loss from one small, full layer, of a molecule from its better-held half (or of the nearest pairs, for a disulfide). A molecule's going back as it came is left out of the losses by heat. Which sorts were searched depends on what lies near those molecules, such as a proton of the face's, so a difference between members may be their packings' doing. A lower path, or another reaction altogether, may exist. Plane-wave PAW DFT on slabs in the DFT code. Learned potentials proposed the structures, r²SCAN+rVV10 converged them, and any other method is a single point on those. Energies have no zero-point terms. The fastest of the searched reactions is taken for each member, by transition-state theory at 250 °C and 10 Pa, so its sort can change along the series. No rate can exceed the gas's collisions with a site. A star marks what is bound to the surface, and an amorphous face is one small patch, whose sites may not be typical. A product can fall back until its by-product leaves, or until a further step uses it up, which is assumed to take a second. An H atom that splits off an arriving molecule on a metal is assumed not to return. This method's transition states missed our check against measurements: r²SCAN+rVV10 put 18 of 19, mostly of small molecules on silicon and metals, lower against the gas than experiments do, and was off by 0.38 eV on average (76% of their mean size, or 3.7 decades in a rate at 250 °C), and rev-vdW-DF2 by 0.30 eV (59%). A second check judged r²SCAN+rVV10's mean errors by pass marks that we fixed beforehand. Its measurements are mostly of small molecules, and its desorptions mostly of weakly bound ones, near 200 K. The 55 free-energy barriers to desorption from metals were 22% off, mostly too high, which passes, but is no better than guessing one value for all (rev-vdW-DF2 was 30% off, mostly too low, and misses). Without Au and Ag r²SCAN+rVV10's error is 32%, which would miss. The 31 on bare oxides and graphite were 18% off, which passes (rev-vdW-DF2 was 29% off, and misses). The 20 prefactors of desorption were 1.5 decades off, mostly too high, which only just passes, but is no better than guessing one value for all. The 16 free-energy barriers to a first reaction on metals were 26% off, mostly too low, which misses (rev-vdW-DF2 was 26% off, mostly too low, and misses). The 14 free-energy barriers to a layer's decomposition on metals were 51% off, mostly too high, which misses, and is no better than guessing one value for all (rev-vdW-DF2 was 50% off, and misses). The worst was four times too high, in a perfect layer that left its fragments no free site, and 3 more layers gave no value. The 10 chances that a precursor reacts at a collision were 4.2 decades off, too high in 8, which misses, and is no better than guessing one value for all (rev-vdW-DF2 was 4.0 decades off, too high in 8, and misses). About half of those references are our estimates from the dose that saturates a face, whereas the calculation is for its best site. The 12 chances that H₂ or CH₄ reacts at a collision with a metal were 1.6 decades off, too high in 12, which passes (rev-vdW-DF2 was 1.0 decades off, too high in 10, and passes). The 43 full layers' densities were 27% off, which misses. On metals the outcome was right for 42 of 43 molecules that react on heating, and 18 of 27 that leave whole, which misses. Another 5 of its slowest cases hadn't ended. No rate was checked for a precursor of Mo, Ru or Hf, on a native oxide, or for any precursor on a layer. These are calculated steps on ideal slabs, and no forecast of whether or where a film grows, even where the methods agree. A rule that we built on such steps called 22 of 50 published cases of selective deposition rightly (44%), where always saying “no selectivity” gets 25."], "members": [{"member": "H₂ [hydrogen]", "note": "C₄H₉S* + H₂ → BuSH + H*. D3's coefficients for W switch near these structures, by a step of about 0.13 eV for each such atom, so HSE06-D3(BJ)'s values are less sure. The layer is crowded, in that its weakest molecule gains 0.5 eV less than a lone one in r²SCAN+rVV10. Any one molecule's loss can relieve that, so a fast loss may only thin the layer.", "r²SCAN+rVV10": 1.39, "rev-vdW-DF2": 1.41, "optB88-vdW": 1.45, "HSE06-D3(BJ)": 1.28}, {"member": "H₂O [water]", "note": "C₄H₉S* + H₂O → BuSH + OH*. Its top is the highest structure on the lowest way through all that DFT's search calculated, and may be no true saddle. An estimate of a top's vibrations is raised by 0.18 eV at 500 K, which is the median excess of the calculated ones in like losses. D3's coefficients for W switch near these structures, by a step of about 0.14 eV for each such atom, so HSE06-D3(BJ)'s values are less sure. The layer is crowded, in that its weakest molecule gains 0.5 eV less than a lone one in r²SCAN+rVV10. Any one molecule's loss can relieve that, so a fast loss may only thin the layer.", "r²SCAN+rVV10": 0.94, "rev-vdW-DF2": 0.96, "optB88-vdW": 0.91, "HSE06-D3(BJ)": 0.98}], "agreement": {"margin": 0.03, "all methods": {"on_each_member's_sign": {"agree": 2, "disagree": 0}, "on_each_pair's_order": {"agree": 1, "disagree": 0}}, "rev-vdW-DF2 against r²SCAN+rVV10": {"on_each_member's_sign": {"agree": 2, "disagree": 0}, "on_each_pair's_order": {"agree": 1, "disagree": 0}, "mean_difference": 0.02, "mean_absolute_difference_as_percent_of_the_mean_size": 1.7, "mean_absolute_difference_in_changes_between_members_as_percent_of_their_mean_size": 0.0}, "optB88-vdW against r²SCAN+rVV10": {"on_each_member's_sign": {"agree": 2, "disagree": 0}, "on_each_pair's_order": {"agree": 1, "disagree": 0}, "mean_difference": 0.015, "mean_absolute_difference_as_percent_of_the_mean_size": 3.9, "mean_absolute_difference_in_changes_between_members_as_percent_of_their_mean_size": 20.0}, "HSE06-D3(BJ) against r²SCAN+rVV10": {"on_each_member's_sign": {"agree": 2, "disagree": 0}, "on_each_pair's_order": {"agree": 1, "disagree": 0}, "mean_difference": -0.035, "mean_absolute_difference_as_percent_of_the_mean_size": 6.4, "mean_absolute_difference_in_changes_between_members_as_percent_of_their_mean_size": 33.3}}}, {"quantity": "the fastest reaction's effective free-energy barrier G at 250 °C and 10 Pa, in eV, such that its rate for a site is (kT/h) exp(−G/kT)", "methods_and_checks": ["Each member is the first loss from one small, full layer, of a molecule from its better-held half (or of the nearest pairs, for a disulfide). A molecule's going back as it came is left out of the losses by heat. Which sorts were searched depends on what lies near those molecules, such as a proton of the face's, so a difference between members may be their packings' doing. A lower path, or another reaction altogether, may exist. Plane-wave PAW DFT on slabs in the DFT code. Learned potentials proposed the structures, r²SCAN+rVV10 converged them, and any other method is a single point on those. Energies have no zero-point terms. The fastest of the searched reactions is taken for each member, by transition-state theory at 250 °C and 10 Pa, so its sort can change along the series. No rate can exceed the gas's collisions with a site. A star marks what is bound to the surface, and an amorphous face is one small patch, whose sites may not be typical. A product can fall back until its by-product leaves, or until a further step uses it up, which is assumed to take a second. An H atom that splits off an arriving molecule on a metal is assumed not to return. This method's transition states missed our check against measurements: r²SCAN+rVV10 put 18 of 19, mostly of small molecules on silicon and metals, lower against the gas than experiments do, and was off by 0.38 eV on average (76% of their mean size, or 3.7 decades in a rate at 250 °C), and rev-vdW-DF2 by 0.30 eV (59%). A second check judged r²SCAN+rVV10's mean errors by pass marks that we fixed beforehand. Its measurements are mostly of small molecules, and its desorptions mostly of weakly bound ones, near 200 K. The 55 free-energy barriers to desorption from metals were 22% off, mostly too high, which passes, but is no better than guessing one value for all (rev-vdW-DF2 was 30% off, mostly too low, and misses). Without Au and Ag r²SCAN+rVV10's error is 32%, which would miss. The 31 on bare oxides and graphite were 18% off, which passes (rev-vdW-DF2 was 29% off, and misses). The 20 prefactors of desorption were 1.5 decades off, mostly too high, which only just passes, but is no better than guessing one value for all. The 16 free-energy barriers to a first reaction on metals were 26% off, mostly too low, which misses (rev-vdW-DF2 was 26% off, mostly too low, and misses). The 14 free-energy barriers to a layer's decomposition on metals were 51% off, mostly too high, which misses, and is no better than guessing one value for all (rev-vdW-DF2 was 50% off, and misses). The worst was four times too high, in a perfect layer that left its fragments no free site, and 3 more layers gave no value. The 10 chances that a precursor reacts at a collision were 4.2 decades off, too high in 8, which misses, and is no better than guessing one value for all (rev-vdW-DF2 was 4.0 decades off, too high in 8, and misses). About half of those references are our estimates from the dose that saturates a face, whereas the calculation is for its best site. The 12 chances that H₂ or CH₄ reacts at a collision with a metal were 1.6 decades off, too high in 12, which passes (rev-vdW-DF2 was 1.0 decades off, too high in 10, and passes). The 43 full layers' densities were 27% off, which misses. On metals the outcome was right for 42 of 43 molecules that react on heating, and 18 of 27 that leave whole, which misses. Another 5 of its slowest cases hadn't ended. No rate was checked for a precursor of Mo, Ru or Hf, on a native oxide, or for any precursor on a layer. These are calculated steps on ideal slabs, and no forecast of whether or where a film grows, even where the methods agree. A rule that we built on such steps called 22 of 50 published cases of selective deposition rightly (44%), where always saying “no selectivity” gets 25."], "members": [{"member": "H₂ [hydrogen]", "note": "C₄H₉S* + H₂ → BuSH + H*. In r²SCAN+rVV10 that rate is 10^-11.4 s⁻¹. D3's coefficients for W switch near these structures, by a step of about 0.13 eV for each such atom, so HSE06-D3(BJ)'s values are less sure. The layer is crowded, in that its weakest molecule gains 0.5 eV less than a lone one in r²SCAN+rVV10. Any one molecule's loss can relieve that, so a fast loss may only thin the layer.", "r²SCAN+rVV10": 2.54, "rev-vdW-DF2": 2.56, "optB88-vdW": 2.6, "HSE06-D3(BJ)": 2.43}, {"member": "H₂O [water]", "note": "C₄H₉S* + H₂O → BuSH + OH*. Its top is the highest structure on the lowest way through all that DFT's search calculated, and may be no true saddle. An estimate of a top's vibrations is raised by 0.18 eV at 500 K, which is the median excess of the calculated ones in like losses. In r²SCAN+rVV10 that rate is 10^-8.9 s⁻¹. D3's coefficients for W switch near these structures, by a step of about 0.14 eV for each such atom, so HSE06-D3(BJ)'s values are less sure. The layer is crowded, in that its weakest molecule gains 0.5 eV less than a lone one in r²SCAN+rVV10. Any one molecule's loss can relieve that, so a fast loss may only thin the layer.", "r²SCAN+rVV10": 2.28, "rev-vdW-DF2": 2.3, "optB88-vdW": 2.25, "HSE06-D3(BJ)": 2.32}], "agreement": {"margin": 0.05, "all methods": {"on_each_member's_sign": {"agree": 2, "disagree": 0}, "on_each_pair's_order": {"agree": 1, "disagree": 0}}, "rev-vdW-DF2 against r²SCAN+rVV10": {"on_each_member's_sign": {"agree": 2, "disagree": 0}, "on_each_pair's_order": {"agree": 1, "disagree": 0}, "mean_difference": 0.02, "mean_absolute_difference_as_percent_of_the_mean_size": 0.8, "mean_absolute_difference_in_changes_between_members_as_percent_of_their_mean_size": 0.0}, "optB88-vdW against r²SCAN+rVV10": {"on_each_member's_sign": {"agree": 2, "disagree": 0}, "on_each_pair's_order": {"agree": 1, "disagree": 0}, "mean_difference": 0.015, "mean_absolute_difference_as_percent_of_the_mean_size": 1.9, "mean_absolute_difference_in_changes_between_members_as_percent_of_their_mean_size": 34.6}, "HSE06-D3(BJ) against r²SCAN+rVV10": {"on_each_member's_sign": {"agree": 2, "disagree": 0}, "on_each_pair's_order": {"agree": 1, "disagree": 0}, "mean_difference": -0.035, "mean_absolute_difference_as_percent_of_the_mean_size": 3.1, "mean_absolute_difference_in_changes_between_members_as_percent_of_their_mean_size": 57.7}}}]}